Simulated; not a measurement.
{"material": "amorphous SiO₂/largely crystalline HfO₂ with an oxide layer of 75% Tc and 25% Be", "family": "dipole layers between amorphous silica and largely crystalline hafnia", "design": {"dopant": "Be", "codopant": "Tc", "share": 75}, "added_cations_1e14_per_cm2": {"Be": 1.81, "Tc": 5.44}, "method": "Learned potentials made this structure. NEP89 quenched the two films, and PET-MAD relaxed them, and then, with every mass set to 25 u, melted the middle of the stack at 5000 K, held it at 3200 K for 4.5 ps, cooled it to 1400 K in 9 ps and then to 100 K, and relaxed it. r²SCAN at 500 eV (PAW, Γ point, dipole correction) then relaxed it for up to 12 steps, towards 0.12 eV/Å. Atoms tagged 0 stayed where the potentials put them, and those tagged 2 moved as one body. The undoped stacks' and crystalline oxides' values were calculated beforehand in the DFT code, with the same PAW files. A threshold shift is the vacuum step of a blank, which is the same stack with a layer of HfO₂, less this stack's. In trials with Tc alone, no chain of bonds joined the silica to the hafnia in 8 of 11 cells. The shift of such a cell is that of two separate faces with the oxide between them, and not of a bonded gate stack.", "check_against_measurements": "This method missed its check: for six elements, differences between mean shifts were 0.32 V off, where 0.25 was allowed and predicting no change gives 0.44. That supports a large change's direction, and not its size. The other quantities are unchecked. No measured shift was compared for Be. No measured shift was compared for Tc.", "limits": "There is no silicon channel, gate metal or fixed charge, and the layer was put at the interface by hand. The potentials have no explicit long-range electrostatics. PET-MAD's energies favour large dipoles more than r²SCAN's do, so it probably exaggerates differences between layers. The slab's free faces can set its gap. The melt's height is fixed by an assumed volume for each oxide, which the added thickness mostly repeats.", "note": "This is one small glass. Its step scatters from glass to glass by 0.6 to 1.2 V, depending on the layer, so only the mean of many is a prediction. A state's shares are as the DFT code divides it among the atoms, and another division would give other shares.", "zero_of_the_shifts": "The blank only adds HfO₂ to HfO₂, which should shift nothing, yet its vacuum step lies 0.26 ± 0.05 V from that of the stack with no layer, for an unknown cause. So the zero of these shifts is unsure by about that much, and those from the blank were mostly more negative than the measured ones.", "r2SCAN": {"vacuum_step_hafnia_less_silica_eV": -1.512, "slab_gap_eV": 1.316, "highest_filled_state_shares": {"O": 0.94, "Si": 0.0, "Hf": 0.05, "Tc": 0.01, "Be": 0.0}, "lowest_empty_state_shares": {"O": 0.5, "Si": 0.0, "Hf": 0.02, "Tc": 0.48, "Be": 0.0}, "threshold_shift_V": -0.128, "largest_force_left_eV_per_angstrom": 0.466, "dopants": {"Be": {"effective_coordination_number": 3.23, "oxygen_bond_angstrom": 1.566, "share_of_its_oxygens_on_Si": 0.43, "share_of_its_oxygens_on_Hf": 0.14}, "Tc": {"effective_coordination_number": 3.94, "oxygen_bond_angstrom": 1.722, "share_of_its_oxygens_on_Si": 0.08, "share_of_its_oxygens_on_Hf": 0.4}}, "Si_O_Si_bridges": 45, "oxygens_on_one_Si": 6, "O_O_bonds": 0}, "HSE06_on_that_structure": {"vacuum_step_hafnia_less_silica_eV": -1.568, "slab_gap_eV": 2.213}, "structure_from_the_learned_potentials": {"cell_angstrom": [10.5, 10.5, 31.0], "elements": "O O Si O Si O Si O O O O Si O Si O O Si O O O O O O Si O O O O Si O O O Si Si Si O O Si O O Si O Si O O Si Si O O Si O Si Si O Si Si O O O O O O O O O O O Si O O Si Si O O Hf Hf O O O Hf Hf O O O O Hf Hf O Hf O Hf Hf O O O O O O O Hf Hf O O O O O O O O O Hf Hf O O O Hf Hf O O Hf O Hf O O O O Hf O Hf Hf O Hf Hf O O O O O Hf O Hf O O O O O O Tc Tc O Tc O O O O O Be O Tc O O O Tc O O O O Be O O O O Tc O O", "tags": "0000110011101101010100000011000010000101101100111010111101000110010010101112212211121221222121112122111121111221121212222122211122211222121212211111111111111111111111111111111", "positions_angstrom": [[2.664, 7.051, 7.395], [5.564, 3.476, 7.866], [6.219, 0.589, 6.896], [2.446, 10.055, 8.806], [2.291, 3.375, 13.776], [8.441, 0.536, 10.354], [6.163, 3.412, 6.365], [1.375, 8.033, 5.362], [8.036, 8.707, 13.026], [6.565, 6.427, 9.878], [10.31, 7.635, 12.155], [8.824, 4.387, 7.184], [2.589, 6.726, 15.459], [5.955, 2.819, 10.904], [7.292, 1.156, 8.008], [0.119, 5.253, 10.94], [5.41, 6.345, 5.872], [4.056, 7.074, 9.771], [6.736, 7.254, 5.563], [0.336, 10.395, 10.042], [0.376, 8.959, 7.613], [8.032, 5.595, 7.863], [9.531, 3.603, 8.424], [0.558, 3.048, 8.446], [3.46, 4.846, 8.444], [6.916, 9.828, 6.161], [4.267, 4.837, 16.585], [5.956, 7.862, 14.155], [0.179, 8.973, 6.015], [4.008, 6.889, 5.178], [3.392, 2.081, 8.466], [5.607, 4.732, 5.548], [0.465, 3.662, 11.226], [7.649, 8.38, 6.354], [3.836, 6.4, 8.322], [9.908, 4.815, 6.043], [5.872, 1.86, 5.899], [9.636, 8.816, 13.071], [5.21, 6.528, 7.471], [1.03, 7.815, 9.877], [9.873, 0.661, 11.101], [7.77, 8.082, 7.964], [5.322, 6.939, 10.807], [9.069, 7.017, 9.895], [9.162, 8.438, 5.716], [3.307, 0.58, 7.844], [7.817, 6.782, 8.931], [9.998, 10.324, 12.484], [1.458, 10.135, 15.931], [0.934, 4.253, 5.937], [8.776, 1.817, 16.116], [4.21, 3.451, 8.73], [7.314, 1.401, 9.623], [5.906, 1.208, 10.505], [1.036, 9.273, 9.086], [5.158, 4.624, 13.017], [0.987, 2.714, 5.316], [4.628, 3.503, 10.291], [1.383, 4.032, 7.467], [1.86, 5.415, 5.304], [4.829, 0.07, 7.592], [1.254, 3.177, 9.888], [7.36, 3.009, 10.06], [2.594, 0.757, 6.389], [7.766, 3.491, 6.384], [6.035, 3.377, 12.416], [0.278, 0.039, 5.508], [2.464, 6.873, 5.775], [5.709, 8.287, 11.541], [0.528, 1.597, 7.697], [10.432, 6.901, 10.728], [1.073, 1.298, 6.168], [2.119, 3.05, 18.364], [2.43, 3.099, 21.047], [9.017, 5.11, 21.629], [2.397, 8.74, 25.401], [0.927, 8.743, 24.008], [3.647, 0.254, 18.242], [8.898, 8.751, 23.801], [2.399, 1.738, 25.401], [10.31, 8.554, 16.566], [10.213, 0.09, 22.269], [1.144, 0.642, 18.788], [1.252, 10.491, 25.822], [2.341, 9.453, 13.394], [2.398, 5.236, 25.399], [10.315, 3.489, 24.286], [10.373, 2.52, 19.995], [7.652, 5.242, 25.385], [3.696, 6.989, 25.771], [5.061, 6.991, 24.296], [3.939, 1.789, 21.733], [3.695, 10.489, 25.776], [8.327, 6.159, 14.033], [9.79, 6.841, 17.492], [1.92, 6.109, 20.667], [8.898, 1.741, 23.803], [6.61, 3.397, 16.052], [0.93, 5.239, 24.002], [5.059, 10.49, 24.298], [9.37, 8.844, 21.613], [7.495, 1.913, 18.479], [4.964, 0.064, 22.121], [9.764, 5.359, 19.768], [3.644, 8.744, 23.815], [7.716, 3.185, 21.35], [9.867, 6.912, 22.166], [4.858, 3.55, 22.123], [4.532, 5.128, 20.016], [6.173, 8.742, 24.002], [5.062, 3.49, 24.295], [9.125, 1.772, 21.617], [10.15, 3.501, 22.215], [6.176, 1.739, 24.009], [6.856, 4.424, 18.462], [10.317, 6.991, 24.284], [5.348, 8.676, 21.415], [8.948, 6.994, 25.754], [6.505, 10.488, 25.82], [7.65, 8.742, 25.387], [8.901, 5.242, 23.8], [8.088, 6.073, 18.542], [1.251, 3.491, 25.822], [8.947, 10.493, 25.764], [3.648, 1.737, 23.815], [3.963, 8.672, 20.036], [0.559, 6.906, 19.416], [0.898, 8.648, 20.657], [7.653, 1.739, 25.391], [10.313, 10.493, 24.288], [3.696, 3.486, 25.771], [6.183, 4.097, 20.255], [8.011, 9.348, 18.971], [6.176, 5.242, 24.001], [6.506, 3.494, 25.816], [1.254, 6.988, 25.817], [4.757, 6.913, 22.168], [8.946, 3.492, 25.756], [3.456, 5.364, 21.564], [3.647, 5.236, 23.815], [2.247, 9.47, 19.509], [0.929, 1.742, 24.006], [6.507, 6.992, 25.815], [9.238, 9.829, 17.523], [1.814, 5.576, 17.769], [2.215, 1.761, 13.996], [2.55, 0.753, 20.666], [1.522, 2.15, 19.643], [2.499, 0.057, 14.63], [9.253, 7.938, 19.729], [5.214, 0.935, 18.436], [4.076, 10.445, 15.175], [4.994, 2.197, 19.755], [9.084, 4.15, 17.341], [8.121, 8.183, 15.842], [8.647, 0.19, 20.412], [6.587, 8.469, 12.726], [5.669, 1.138, 16.848], [2.626, 5.285, 16.306], [6.822, 6.004, 16.427], [10.266, 8.631, 14.557], [6.05, 10.148, 19.246], [7.236, 7.006, 14.984], [1.299, 3.772, 12.609], [1.386, 8.319, 18.047], [3.744, 3.933, 13.483], [1.82, 4.014, 15.248], [5.891, 4.791, 15.852], [4.966, 5.777, 11.912], [7.026, 7.71, 18.436], [5.782, 5.217, 14.364], [7.351, 5.716, 20.641], [7.938, 2.893, 17.088], [10.062, 2.283, 11.431], [7.304, 8.688, 21.218]]}, "structure_after_r2SCAN": {"cell_angstrom": [10.5, 10.5, 31.0], "elements": "O O Si O Si O Si O O O O Si O Si O O Si O O O O O O Si O O O O Si O O O Si Si Si O O Si O O Si O Si O O Si Si O O Si O Si Si O Si Si O O O O O O O O O O O Si O O Si Si O O Hf Hf O O O Hf Hf O O O O Hf Hf O Hf O Hf Hf O O O O O O O Hf Hf O O O O O O O O O Hf Hf O O O Hf Hf O O Hf O Hf O O O O Hf O Hf Hf O Hf Hf O O O O O Hf O Hf O O O O O O Tc Tc O Tc O O O O O Be O Tc O O O Tc O O O O Be O O O O Tc O O", "tags": "0000110011101101010100000011000010000101101100111010111101000110010010101112212211121221222121112122111121111221121212222122211122211222121212211111111111111111111111111111111", "positions_angstrom": [[2.664, 7.051, 7.395], [5.564, 3.476, 7.866], [6.219, 0.589, 6.896], [2.446, 10.055, 8.806], [2.361, 3.545, 13.786], [8.417, 0.528, 10.334], [6.163, 3.412, 6.365], [1.375, 8.033, 5.362], [8.037, 8.687, 12.959], [6.587, 6.468, 9.861], [10.332, 7.655, 12.123], [8.824, 4.387, 7.184], [2.989, 7.047, 15.419], [5.977, 2.873, 10.889], [7.292, 1.156, 8.008], [0.196, 5.25, 10.995], [5.41, 6.345, 5.872], [4.052, 7.117, 9.745], [6.736, 7.254, 5.563], [0.318, 10.374, 10.028], [0.376, 8.959, 7.613], [8.032, 5.595, 7.863], [9.531, 3.603, 8.424], [0.558, 3.048, 8.446], [3.46, 4.846, 8.444], [6.916, 9.828, 6.161], [4.358, 4.896, 16.518], [5.922, 7.927, 13.985], [0.179, 8.973, 6.015], [4.008, 6.889, 5.178], [3.392, 2.081, 8.466], [5.607, 4.732, 5.548], [0.483, 3.638, 11.214], [7.649, 8.38, 6.354], [3.836, 6.4, 8.322], [9.908, 4.815, 6.043], [5.872, 1.86, 5.899], [9.638, 8.837, 13.008], [5.21, 6.528, 7.471], [1.058, 7.803, 9.859], [9.851, 0.664, 11.059], [7.77, 8.082, 7.964], [5.347, 7.045, 10.738], [9.109, 6.96, 9.882], [9.162, 8.438, 5.716], [3.307, 0.58, 7.844], [7.845, 6.785, 8.92], [9.951, 10.357, 12.457], [1.268, 10.312, 15.886], [0.934, 4.253, 5.937], [9.026, 1.918, 15.804], [4.21, 3.451, 8.73], [7.302, 1.415, 9.617], [5.908, 1.253, 10.525], [1.043, 9.266, 9.076], [5.211, 4.744, 12.942], [0.987, 2.714, 5.316], [4.633, 3.529, 10.291], [1.383, 4.032, 7.467], [1.86, 5.415, 5.304], [4.829, 0.07, 7.592], [1.279, 3.172, 9.879], [7.371, 3.029, 10.026], [2.594, 0.757, 6.389], [7.766, 3.491, 6.384], [6.096, 3.491, 12.379], [0.278, 0.039, 5.508], [2.464, 6.873, 5.775], [5.728, 8.431, 11.402], [0.528, 1.597, 7.697], [10.472, 6.888, 10.714], [1.073, 1.298, 6.168], [1.633, 3.306, 18.28], [1.948, 3.388, 20.956], [8.52, 5.418, 21.536], [1.901, 9.049, 25.296], [0.43, 9.052, 23.903], [3.068, 0.664, 17.988], [8.401, 9.06, 23.696], [1.902, 2.047, 25.296], [10.098, 8.702, 16.5], [9.714, 0.409, 22.153], [0.645, 0.904, 18.754], [0.755, 10.8, 25.717], [2.158, 9.92, 13.304], [1.902, 5.545, 25.294], [9.818, 3.798, 24.181], [9.892, 2.813, 19.921], [7.155, 5.55, 25.28], [3.2, 7.297, 25.666], [4.564, 7.299, 24.191], [3.494, 2.089, 21.653], [3.198, 10.798, 25.671], [8.298, 6.164, 13.888], [9.563, 7.007, 17.495], [1.519, 6.4, 20.571], [8.401, 2.049, 23.698], [6.763, 3.491, 15.763], [0.433, 5.547, 23.898], [4.562, 10.799, 24.193], [8.865, 9.178, 21.487], [7.387, 1.848, 18.002], [4.528, 0.398, 22.05], [9.333, 5.665, 19.728], [3.147, 9.053, 23.71], [7.218, 3.475, 21.229], [9.38, 7.236, 22.038], [4.393, 3.844, 22.002], [4.08, 5.366, 19.85], [5.677, 9.05, 23.897], [4.566, 3.798, 24.19], [8.626, 2.075, 21.499], [9.642, 3.805, 22.117], [5.679, 2.047, 23.904], [6.602, 4.594, 18.334], [9.82, 7.299, 24.179], [4.898, 8.99, 21.401], [8.452, 7.302, 25.649], [6.009, 10.797, 25.715], [7.154, 9.05, 25.282], [8.405, 5.551, 23.696], [7.726, 6.34, 18.4], [0.754, 3.799, 25.717], [8.45, 10.802, 25.659], [3.151, 2.046, 23.71], [3.652, 9.151, 19.927], [0.115, 7.236, 19.43], [0.512, 8.975, 20.615], [7.156, 2.048, 25.286], [9.816, 10.802, 24.183], [3.199, 3.794, 25.666], [5.786, 4.41, 20.064], [7.631, 9.721, 18.722], [5.679, 5.55, 23.896], [6.01, 3.802, 25.712], [0.757, 7.296, 25.712], [4.302, 7.19, 22.055], [8.45, 3.801, 25.652], [3.053, 5.639, 21.438], [3.151, 5.545, 23.71], [1.838, 9.775, 19.451], [0.433, 2.05, 23.901], [6.011, 7.301, 25.71], [8.979, 10.008, 17.345], [1.945, 5.84, 17.592], [2.496, 2.034, 14.413], [2.158, 1.076, 20.53], [1.041, 2.434, 19.576], [2.459, 0.227, 14.729], [8.842, 8.326, 19.619], [4.628, 1.32, 18.156], [3.951, 10.222, 15.3], [4.642, 2.366, 19.621], [9.037, 4.133, 17.364], [8.071, 8.247, 15.668], [8.152, 0.497, 20.268], [6.585, 8.565, 12.603], [4.867, 2.142, 16.726], [2.81, 5.577, 16.186], [6.856, 6.105, 16.326], [10.254, 8.671, 14.5], [5.634, 10.459, 18.365], [7.214, 7.062, 14.794], [1.314, 3.595, 12.606], [1.092, 8.539, 18.024], [3.77, 4.095, 13.348], [1.859, 4.457, 15.096], [5.971, 4.865, 15.793], [5.023, 5.912, 11.873], [6.732, 8.008, 18.226], [5.782, 5.345, 14.314], [6.884, 6.032, 20.496], [8.057, 2.875, 16.781], [10.033, 2.288, 11.364], [6.799, 9.037, 21.059]]}, "run_times": ["melt and quench of 2 cells with the learned potential PET-MAD, 64 runs (175 atoms): 2,237 to 7,540 s each on 4 vCPUs (AMD EPYC, Intel Xeon).", "r²SCAN relaxation, 126 runs (175 atoms): 213 to 1,659 s each on 16 vCPUs (AMD EPYC, Intel Xeon).", "HSE06 single point, 3 runs (175 atoms): 982 to 1,616 s each on 16 vCPUs (AMD EPYC, Intel Xeon)."]}